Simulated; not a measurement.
{"formula": "AgGaAl4", "space_group": "P2/c", "property": "Bader charges", "method": {"name": "r²SCAN, with Bader's analysis of the density", "program": "our DFT code", "known_error": "In our tests on over 100 crystals, our DFT code's and VASP's mean charges of an element differed by 0.01 e in the median, and by about 0.3 e at most, in perchlorates, where our DFT code's match a calculation with all the electrons."}, "notes": ["A Bader charge is not an oxidation state: in a salt it's usually smaller, and in an alloy it also counts how the atoms share the space.", "Our own script averages the atoms' charges, and gives any maximum of the density on a bond between two like atoms of a non-metal or metalloid to those atoms.", "Electrons between the atoms, as in an electride, count as an atom's unless the density has a maximum there."], "values": {"mean_charges_e": {"Ag": -1.04, "Ga": -0.78, "Al": 0.45}, "mean_basin_volumes_Å3": {"Ag": 21.8, "Ga": 20.1, "Al": 14.5}}, "structure": {"cell": {"a": 6.642, "b": 4.855, "c": 6.25, "beta": 97.31}, "sites": [["Ag", "2e", 0, 0.1078, 0.25], ["Ga", "2f", 0.5, 0.3858, 0.25], ["Al", "4g", 0.1681, 0.3904, 0.9148], ["Al", "4g", 0.3344, 0.1149, 0.5825]], "relaxed_in": "r²SCAN", "starting_structure": "a calculated one from the Alexandria database"}, "ground_state": {"method": "r²SCAN", "program": "our DFT code", "energy_above_hull_meV_per_atom": 104, "magnetic_order": "none"}, "run_times": {"this_property": ["Our DFT code, r²SCAN single point with Bader charges (12 atoms, 432 k-points): 17 s on 16 vCPUs (Intel Xeon)."]}}